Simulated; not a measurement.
{"formula": "Ca4CeN4", "space_group": "C2/m", "property": "orbital make-up of the electronic states", "method": {"name": "r²SCAN, with Löwdin's projections of the states", "program": "our DFT code", "known_error": "In our tests on 61 crystals, our DFT code and VASP agreed within 0.05 eV on a centre and 1 point on a share nine times in ten, but another choice of orbitals often changes a share by 10 to 60% of itself, and typically moves a centre by 0.1 eV, or by 0.3 for an early metal's d and 0.7 for a metal's p."}, "notes": ["Our DFT code projects the states on free atoms' orbitals, made orthogonal by Löwdin's method, and our own script averages over energy, so counts and shares are approximate.", "A shell's centre is the mean energy of the middle 80% of its filled states, over all its element's atoms, and its marks are the means around their 10% and 90% points. Its count includes its share of the bonds, so a formally empty shell has one too.", "What a shell has below the lowest energy that is counted, as in the 2s bands of N, O and F, is left out, so its count can be short.", "Energies are from the valence-band top, and states are counted down to −12 eV. A shell may have gaps between its marks, so its centre is a mean and needn't be a level. Weight in a distant band can pull a mark far out, and the centre too.", "The shares of the highest filled and the lowest empty state are means over any states that are degenerate with them. Those within 0.3 eV can differ, since a flatter band nearby can outweigh that state.", "The empty d shell of Ca is projected on for the shares, and not for the counts.", "The d shells of Ca and Ce are wide enough to take in part of the neighbours' states, so their weight in the filled states can be too high.", "These states are calculated without spin–orbit coupling, which would split Ce 4f."], "caution": "Some of these results are doubtful; see the notes after them.", "values": {"filled_shells": {"Ce 5d": {"electrons_per_atom": 1.9, "centre_eV": -1.68, "lower_mark_eV": -7.1, "upper_mark_eV": -0.7}, "Ce 4f": {"electrons_per_atom": 0.9, "centre_eV": -0.58, "lower_mark_eV": -1.7, "upper_mark_eV": -0.2}, "N 2p": {"electrons_per_atom": 4.5, "centre_eV": -0.96, "lower_mark_eV": -2.0, "upper_mark_eV": -0.3}}, "shares_within_0.3_eV_of_the_valence_band_top_percent": {"N 2p": 73, "Ce 4f": 11, "Ca 3d": 10, "Ce 5d": 1, "the rest": 5}, "shares_within_0.3_eV_of_the_conduction_band_bottom_percent": {"Ca 3d": 33, "N 2p": 15, "Ce 4f": 6, "Ce 5d": 1, "the rest": 44}, "shares_of_the_highest_filled_state_percent": {"N 2p": 77, "Ce 4f": 15, "Ca 3d": 4, "the rest": 4}, "shares_of_the_lowest_empty_state_percent": {"Ca 3d": 35, "N 2p": 11, "Ce 5d": 2, "the rest": 53}}, "structure": {"cell": {"a": 11.791, "b": 3.59, "c": 8.854, "beta": 121.24}, "sites": [["Ca", "4i", 0.2046, 0, 0.8184], ["Ca", "4i", 0.3752, 0, 0.6203], ["Ce", "2a", 0, 0, 0], ["N", "4i", 0.2117, 0, 0.2953], ["N", "4i", 0.417, 0, 0.1]], "relaxed_in": "r²SCAN", "starting_structure": "a calculated one from the Alexandria database"}, "ground_state": {"method": "r²SCAN", "program": "our DFT code", "energy_above_hull_meV_per_atom": 40, "magnetic_order": "none"}, "notes_on_the_results": {"notes": ["The rest of the states lies in shells that aren't named, such as most elements' outer s, or in no orbital, as between the atoms. At the conduction-band bottom it is so large that the named shells are a poor description. Most metals' empty p shells aren't projected on, so their neighbours' counts and shares take in part of that weight.", "The remaining notes are on the crystal's structure and ground state.", "At its size, the gap in r²SCAN is typically 20 to 40% too narrow, by our tests, and can be under half the real one."]}, "run_times": {"this_property": ["Our DFT code, r²SCAN single point with density of states, 2 runs (9 atoms, 9×9×9 k-mesh, 17×17×17 k-mesh for the density of states): 43 to 55 s each on 16 vCPUs (AMD EPYC).", "Of these, the runs added for the analysis of the shells (methods run: r²SCAN) used 11 vCPU-minutes.", "Of these, the runs added for the analysis of the band edges (methods run: r²SCAN) used 15 vCPU-minutes.", "A calculation may also rest on runs that weren't added for it."]}}